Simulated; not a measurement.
{"title": "The residual resistivity of Mo3Si (A15) with vacancies on sites of Si, 12.0 for each 100 of all its sites, which is 48% of its Si sites", "composition, at.%": {"Si": 14.8, "Mo": 85.2}, "the perfect crystal": "Mo3Si (A15), Pm-3n (223)", "series": ["The residual resistivity of Mo3Si (A15) with vacancies on sites of Si", "The residual resistivity of Mo3Si (A15) with defects, about 12 for each 100 of all the crystal's sites", "The residual resistivity of silicides with vacancies on sites of Si, about 12 for each 100 of all the crystal's sites"], "method": "The Kubo–Greenwood formula, summed by our own script on the levels and velocities of plane-wave PAW DFT in VASP 6.6.1, in r²SCAN, PBEsol and LDA, all on structures that PBEsol relaxed at 400 eV on 2×2×2 k-points. Each method has one self-consistent run on each cell, on 8 other inequivalent k-points, at 400 eV, with a Gaussian smearing of 0.1 eV and the PBE PAW datasets Si and Mo. The runs have no spin, and no moments were tried. A periodic cell conducts perfectly by itself, so each one's conductivity, as a mean over directions, was summed with an added scattering rate η of 0.1 to 0.5 eV (a Lorentzian's half width), and fitted to 1/(ρ + aη) + cη. The result is the cells' mean ρ, and the extrapolation is our own. The atoms are at rest, so it leaves out phonons, as well as grain boundaries, surfaces, spin–orbit coupling and localisation beyond the cell.", "structures found by": "Three supercells of different shapes each had 48 Si and 144 Mo sites. In each, 23 random Si atoms were taken out. Each cell was shaken and relaxed on the learned potential PET-MAD, and PBEsol then relaxed its atoms and its cell. The disorder is frozen in, and wasn't annealed. We didn't calculate whether the crystal would hold so much, or would hold it in this form, so a real film may instead have other defects, clusters or a second phase.", "our tests": "We compared about 680 of our results with about 3 defects for each 100 sites, in PBEsol, with the dilute limit by another method and program, which they needn't match exactly. In hosts with ample carriers, about 530 defects with no spin gave a median of 0.99 times that limit, with four fifths between 0.78 and 1.22 times, and all between 0.3 and 2.5. Another 70 weak scatterers, whose limit is under 5 µΩ·cm, gave 0.8 to 2.3 times, and 34 that were run with spin 0.2 to 1.9. In semimetals and other hosts with few carriers, 46 gave 0.1 to 3.3 times. That leaves out the cases that we call unresolved and ten whose guests lay in another place, and no larger amount was compared. The functionals share these errors, so their spread is no bound on them.", "lab check": "This method narrowly passed its lab check on crystals. r²SCAN (or PBEsol, for three with moments) was off by a factor of 1.32 on average, where our limit for passing is 1.35, against the measured residual resistivities of 21 crystals with 2 to 26% of vacancies or solutes. It gave 0.6 to 1.3 times the measured value, but 3.5 times for one nitride whose perfect crystal is unstable. It put in the right order all ten pairs that differ only in amount, and whose measured values differ by over 20%. None had interstitials or exchanged atoms, and none was of NiAl, TiN, Ru, Mo, Rh or Ir.", "results": {"r²SCAN": {"the residual resistivity, in µΩ·cm": 88.8, "the same from each cell alone, µΩ·cm": [88.1, 85.4, 92.9], "the same from η of 0.2 to 0.6 eV, µΩ·cm": 93.6, "the same for the perfect crystal, which should give zero, µΩ·cm": 2.9, "states at the Fermi level, per eV and atom": 0.65, "the perfect crystal's states there": 0.41}, "PBEsol": {"the residual resistivity, in µΩ·cm": 87.0, "the same from each cell alone, µΩ·cm": [84.1, 85.4, 91.6], "the same from η of 0.2 to 0.6 eV, µΩ·cm": 91.9, "the same for the perfect crystal, which should give zero, µΩ·cm": 3.2, "states at the Fermi level, per eV and atom": 0.71, "the perfect crystal's states there": 0.43}, "LDA": {"the residual resistivity, in µΩ·cm": 85.9, "the same from each cell alone, µΩ·cm": [82.5, 84.6, 90.7], "the same from η of 0.2 to 0.6 eV, µΩ·cm": 90.8, "the same for the perfect crystal, which should give zero, µΩ·cm": 3.2, "states at the Fermi level, per eV and atom": 0.71, "the perfect crystal's states there": 0.43}}, "the methods' range, as % of their mean": 3, "the resistivity over the number of defects for each 100 of all the sites, µΩ·cm": {"r²SCAN": 7.4, "PBEsol": 7.3, "LDA": 7.2}, "the relaxed cells, in PBEsol": {"density, g/cm³": 9.16, "the perfect crystal's density, g/cm³": 9.2, "swelling over the perfect crystal with as many sites, % by volume (unsure by 0.5 points or more)": -3.8, "the largest principal strain of any cell against the perfect crystal, at equal volumes, % (unsure by up to 2 points)": 0.5, "rms move of the atoms from their sites, Å": 0.07, "shortest and typical distance from an atom of the first element to the nearest of the second, Å": {"Si–Si": [4.05, 4.12], "Si–Mo": [2.64, 2.67], "Mo–Mo": [2.31, 2.38]}}, "the first cell": {"vectors, Å": [[0.018, -9.576, -9.583], [0.004, -9.579, 9.586], [-14.338, 0.016, 0.01]], "atoms, Å": [["Si", -9.55, -14.35, 0.04], ["Si", -7.19, -7.17, -2.42], ["Si", -9.59, -9.51, -4.81], ["Si", -7.14, -7.21, 2.41], ["Si", -7.14, -16.76, -2.35], ["Si", -9.54, -9.62, 4.8], ["Si", -7.21, -11.96, 7.16], ["Si", -7.16, -11.92, -7.19], ["Si", -7.16, -11.97, -2.35], ["Si", -9.54, -4.78, 4.79], ["Si", -2.38, -11.96, 2.36], ["Si", -2.32, -7.2, -2.38], ["Si", -4.73, -9.6, -4.81], ["Si", -4.79, -9.61, 0.04], ["Si", -2.35, -11.92, 7.19], ["Si", -4.76, -14.33, 4.75], ["Si", -2.36, -11.99, -7.15], ["Si", -4.8, -4.75, 0.03], ["Si", -2.36, -16.76, 2.37], ["Si", -11.97, -7.21, 2.4], ["Si", -14.28, -9.61, -0.03], ["Si", -0.02, -9.6, 4.82], ["Si", -11.93, -11.91, -7.18], ["Si", -14.28, -4.74, -0.02], ["Si", 0.0, -14.35, -4.75], ["Mo", -9.55, -11.93, 1.22], ["Mo", -9.55, -12.02, 3.59], ["Mo", -7.22, -10.78, 0.04], ["Mo", -7.14, -13.16, 0.05], ["Mo", -5.98, -14.39, 2.34], ["Mo", -8.35, -14.33, 2.44], ["Mo", -9.56, -7.16, -3.59], ["Mo", -9.58, -7.2, -1.17], ["Mo", -7.18, -5.97, -4.84], ["Mo", -7.15, -8.35, -4.83], ["Mo", -5.96, -9.57, -2.4], ["Mo", -8.39, -9.58, -2.37], ["Mo", -9.55, -7.18, 1.17], ["Mo", -9.56, -7.19, 3.59], ["Mo", -7.2, -5.97, 0.0], ["Mo", -7.19, -8.39, 0.0], ["Mo", -5.97, -9.62, 2.45], ["Mo", -8.36, -9.61, 2.36], ["Mo", -9.58, -7.19, 6.02], ["Mo", -9.57, -16.78, -1.17], ["Mo", -7.14, -5.98, 4.81], ["Mo", -7.15, -8.4, 4.81], ["Mo", -5.94, -9.57, 7.19], ["Mo", -8.38, -9.57, 7.22], ["Mo", -9.64, -12.04, 6.0], ["Mo", -9.61, -2.35, -1.18], ["Mo", -7.13, -10.78, 4.77], ["Mo", -7.2, -13.17, 4.76], ["Mo", -5.98, -4.78, -2.4], ["Mo", -8.42, -4.78, -2.4], ["Mo", -9.57, -2.36, 1.15], ["Mo", -9.55, -11.94, -5.99], ["Mo", -7.16, -1.14, -0.01], ["Mo", -7.22, -3.57, 0.0], ["Mo", -5.96, -4.78, 2.44], ["Mo", -8.37, -4.78, 2.36], ["Mo", -9.58, -11.96, -3.57], ["Mo", -9.61, -11.95, -1.18], ["Mo", -7.17, -10.76, -4.77], ["Mo", -7.12, -13.17, -4.79], ["Mo", -5.92, -14.36, -2.38], ["Mo", -8.35, -14.36, -2.38], ["Mo", -9.44, -16.76, 1.22], ["Mo", -9.61, -7.08, -6.01], ["Mo", -7.12, -15.55, 0.02], ["Mo", -7.17, -17.96, 0.05], ["Mo", -5.95, -9.53, -7.22], ["Mo", -8.36, -9.52, -7.21], ["Mo", -4.81, -12.01, 1.21], ["Mo", -4.81, -11.93, 3.59], ["Mo", -2.36, -10.81, -0.02], ["Mo", -2.47, -13.2, -0.04], ["Mo", -1.15, -14.38, 2.4], ["Mo", -3.58, -14.36, 2.37], ["Mo", -4.75, -7.18, -3.6], ["Mo", -4.77, -7.18, -1.19], ["Mo", -2.34, -5.97, -4.8], ["Mo", -2.32, -8.39, -4.79], ["Mo", -1.16, -9.62, -2.42], ["Mo", -3.54, -9.6, -2.38], ["Mo", -4.74, -7.18, 1.23], ["Mo", -4.73, -7.18, 3.62], ["Mo", -2.37, -5.98, 0.02], ["Mo", -2.37, -8.38, 0.04], ["Mo", -1.19, -9.56, 2.39], ["Mo", -3.58, -9.54, 2.43], ["Mo", -4.76, -7.19, 5.99], ["Mo", -4.69, -16.68, -1.17], ["Mo", -2.41, -6.0, 4.78], ["Mo", -2.42, -8.35, 4.81], ["Mo", -1.2, -9.5, 7.26], ["Mo", -3.6, -9.52, 7.19], ["Mo", -4.77, -11.93, 5.98], ["Mo", -4.78, -2.35, -1.19], ["Mo", -2.42, -10.75, 4.79], ["Mo", -2.33, -13.17, 4.79], ["Mo", -1.14, -4.77, -2.43], ["Mo", -3.56, -4.78, -2.4], ["Mo", -4.77, -2.35, 1.19], ["Mo", -4.77, -12.0, -5.96], ["Mo", -2.38, -1.14, 0.02], ["Mo", -2.38, -3.57, -0.01], ["Mo", -1.2, -4.82, 2.39], ["Mo", -3.58, -4.82, 2.44], ["Mo", -4.74, -12.01, -3.58], ["Mo", -4.73, -12.0, -1.19], ["Mo", -2.32, -10.78, -4.74], ["Mo", -2.4, -13.18, -4.74], ["Mo", -1.19, -14.32, -2.36], ["Mo", -3.58, -14.41, -2.42], ["Mo", -4.8, -16.77, 1.19], ["Mo", -4.77, -7.18, -6.02], ["Mo", -2.26, -15.56, -0.01], ["Mo", -2.4, -17.96, -0.03], ["Mo", -1.14, -9.59, -7.15], ["Mo", -3.56, -9.58, -7.21], ["Mo", -14.27, -12.02, 1.2], ["Mo", -14.32, -11.99, 3.59], ["Mo", -11.88, -10.81, 0.03], ["Mo", -12.0, -13.19, -0.04], ["Mo", -10.76, -14.2, 2.43], ["Mo", -13.14, -14.46, 2.38], ["Mo", -14.24, -7.16, -3.59], ["Mo", -14.27, -7.16, -1.21], ["Mo", -11.78, -5.95, -4.71], ["Mo", -11.99, -8.31, -4.84], ["Mo", -10.77, -9.56, -2.36], ["Mo", -13.1, -9.56, -2.44], ["Mo", -0.03, -7.19, 1.2], ["Mo", -0.04, -7.19, 3.61], ["Mo", -11.91, -5.98, 0.0], ["Mo", -11.91, -8.39, -0.02], ["Mo", -10.75, -9.62, 2.38], ["Mo", -13.13, -9.63, 2.41], ["Mo", -14.31, -7.17, 6.06], ["Mo", -0.02, -16.61, -1.2], ["Mo", -11.95, -5.99, 4.83], ["Mo", -11.95, -8.38, 4.84], ["Mo", -10.77, -9.6, 7.2], ["Mo", -13.13, -9.54, 7.24], ["Mo", -14.31, -11.95, 6.01], ["Mo", -14.29, -2.32, -1.19], ["Mo", -11.95, -10.82, 4.79], ["Mo", -12.1, -13.17, 4.79], ["Mo", -10.75, -4.83, -2.35], ["Mo", -13.09, -4.7, -2.42], ["Mo", -14.33, -2.35, 1.2], ["Mo", -14.31, -11.94, -5.95], ["Mo", -11.99, -1.13, -0.01], ["Mo", -11.89, -3.56, -0.01], ["Mo", -10.74, -4.78, 2.39], ["Mo", -13.14, -4.77, 2.42], ["Mo", -14.29, -11.92, -3.55], ["Mo", -0.04, -12.05, -1.21], ["Mo", -11.96, -10.74, -4.75], ["Mo", -11.92, -13.13, -4.74], ["Mo", -10.77, -14.4, -2.37], ["Mo", -13.12, -14.35, -2.33], ["Mo", -14.29, -16.93, 1.2], ["Mo", -14.29, -7.1, -5.99], ["Mo", -11.92, -15.59, 0.22], ["Mo", -11.88, -17.93, -0.13], ["Mo", -10.74, -9.49, -7.25], ["Mo", -13.12, -9.5, -7.17]]}, "run_times": ["relaxations with the learned potential PET-MAD, and not DFT, 4 runs (169 to 192 atoms): 28 to 38 s each on 4 vCPUs (AMD EPYC, Intel Xeon).", "PBEsol relaxation, in VASP, 8 runs (169 to 192 atoms): 424 to 4,233 s each on 32 vCPUs (AMD EPYC).", "r²SCAN single point with optical matrix elements, in VASP, 6 runs (169 to 192 atoms): 1,383 to 2,953 s each on 32 vCPUs (AMD EPYC, Intel Xeon).", "PBEsol single point with optical matrix elements, in VASP, 6 runs (169 to 192 atoms): 1,082 to 2,361 s each on 32 vCPUs (AMD EPYC, Intel Xeon).", "LDA single point with optical matrix elements, in VASP, 6 runs (169 to 192 atoms): 816 to 1,724 s each on 32 vCPUs (AMD EPYC, Intel Xeon)."]}